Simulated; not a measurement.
{"series": "Capture at the (+1/0) level of B on an anion's site, in several hosts", "what_changes": "the host", "about": "These values are gathered from the members' own records, and the series may have further members that aren't given here. A pair of members is compared in the methods that have both. The methods disagree on it if two put it in opposite orders, each by more than any stated margin, and it's otherwise too close to tell if one is within that margin. Signs are counted likewise. A percentage is null where the mean size is within the margin. Agreement between methods doesn't show that they're right.", "quantities": [{"quantity": "the level above the valence band, in eV", "methods_and_checks": ["DFT, in supercells of 120 to 224 sites, with the screened hybrid HSE06, r²SCAN with 1/ε∞ of exact exchange (DD-r²SCAN), the middle-range hybrid HISS and plain r²SCAN. Each has its own band edges and its own curves, along the line between the two charges' minima. A small v is a vacancy. HSE06's levels passed their lab check, missing 55 measured ones, mostly in Si, Ge and GaN, by 0.13 eV on average (10% of the gap), while HISS's and r²SCAN's failed it. HSE06's differences within a host missed by 0.14 eV, nearly their own mean size, its only three in oxides were about 0.4 eV too shallow, and no gate oxide or silicon nitride was checked."], "members": [{"member": "B_N in bulk hexagonal BN", "note": "Its own record has further notes.", "HSE06": 0.58, "DD-r²SCAN": 1.05, "HISS": 0.7, "r²SCAN": 0.26}, {"member": "B_N in cubic BN", "note": "Its own record has further notes.", "HSE06": 1.34, "DD-r²SCAN": 1.66, "HISS": 1.71, "r²SCAN": 0.81}], "agreement": {"margin": 0.03, "all methods": {"on_each_member's_sign": {"agree": 2, "disagree": 0}, "on_each_pair's_order": {"agree": 1, "disagree": 0}}, "DD-r²SCAN against HSE06": {"on_each_member's_sign": {"agree": 2, "disagree": 0}, "on_each_pair's_order": {"agree": 1, "disagree": 0}, "mean_difference": 0.395, "mean_absolute_difference_as_percent_of_the_mean_size": 41.1, "mean_absolute_difference_in_changes_between_members_as_percent_of_their_mean_size": 19.7}, "HISS against HSE06": {"on_each_member's_sign": {"agree": 2, "disagree": 0}, "on_each_pair's_order": {"agree": 1, "disagree": 0}, "mean_difference": 0.245, "mean_absolute_difference_as_percent_of_the_mean_size": 25.5, "mean_absolute_difference_in_changes_between_members_as_percent_of_their_mean_size": 32.9}, "r²SCAN against HSE06": {"on_each_member's_sign": {"agree": 2, "disagree": 0}, "on_each_pair's_order": {"agree": 1, "disagree": 0}, "mean_difference": -0.425, "mean_absolute_difference_as_percent_of_the_mean_size": 44.3, "mean_absolute_difference_in_changes_between_members_as_percent_of_their_mean_size": 27.6}}}, {"quantity": "the mean of the two charges' relaxation energies, in eV", "methods_and_checks": ["DFT, in supercells of 120 to 224 sites, with the screened hybrid HSE06, r²SCAN with 1/ε∞ of exact exchange (DD-r²SCAN), the middle-range hybrid HISS and plain r²SCAN. Each has its own band edges and its own curves, along the line between the two charges' minima. A small v is a vacancy. These missed their lab check: 20 in HSE06, mostly in GaN, were too large by 0.17 eV on average (53% of their mean), as an offset and not a factor, though changes within a host were good to 28%."], "members": [{"member": "B_N in bulk hexagonal BN", "note": "Its own record has further notes. r²SCAN's rests on an extended curve.", "HSE06": 1.07, "DD-r²SCAN": 1.17, "HISS": 1.23, "r²SCAN": 0.95}, {"member": "B_N in cubic BN", "note": "Its own record has further notes. DD-r²SCAN's rests on an extended curve. In HSE06, DD-r²SCAN and HISS B_N(+1) changes its electronic state on the way to the valence band, probably as its remaining electron hops to the carrier's atom.", "HSE06": 1.06, "DD-r²SCAN": 1.18, "HISS": 1.27, "r²SCAN": 0.86}], "agreement": {"margin": 0.03, "all methods": {"on_each_member's_sign": {"agree": 2, "disagree": 0}, "on_each_pair's_order": {"agree": 0, "disagree": 1}}, "DD-r²SCAN against HSE06": {"on_each_member's_sign": {"agree": 2, "disagree": 0}, "on_each_pair's_order": {"agree": 0, "disagree": 0, "too_close_to_tell": 1}, "mean_difference": 0.11, "mean_absolute_difference_as_percent_of_the_mean_size": 10.3, "mean_absolute_difference_in_changes_between_members_as_percent_of_their_mean_size": null}, "HISS against HSE06": {"on_each_member's_sign": {"agree": 2, "disagree": 0}, "on_each_pair's_order": {"agree": 0, "disagree": 0, "too_close_to_tell": 1}, "mean_difference": 0.185, "mean_absolute_difference_as_percent_of_the_mean_size": 17.4, "mean_absolute_difference_in_changes_between_members_as_percent_of_their_mean_size": null}, "r²SCAN against HSE06": {"on_each_member's_sign": {"agree": 2, "disagree": 0}, "on_each_pair's_order": {"agree": 0, "disagree": 0, "too_close_to_tell": 1}, "mean_difference": -0.16, "mean_absolute_difference_as_percent_of_the_mean_size": 15.0, "mean_absolute_difference_in_changes_between_members_as_percent_of_their_mean_size": null}}}, {"quantity": "the classical barrier to capturing a hole, in eV, where the level is in the gap and the curves give one under 2.5", "methods_and_checks": ["DFT, in supercells of 120 to 224 sites, with the screened hybrid HSE06, r²SCAN with 1/ε∞ of exact exchange (DD-r²SCAN), the middle-range hybrid HISS and plain r²SCAN. Each has its own band edges and its own curves, along the line between the two charges' minima. A small v is a vacancy. These missed their lab check: half of 16 in HSE06 were 0.12 to 2.3 eV where the measured activation energy is under 0.09, so a high one doesn't show that the real capture is slow."], "members": [{"member": "B_N in bulk hexagonal BN", "note": "Its own record has further notes. DD-r²SCAN's rests on an extended curve.", "HSE06": 0.03, "HISS": 0.0}, {"member": "B_N in cubic BN", "note": "Its own record has further notes. HSE06's, DD-r²SCAN's, HISS's and r²SCAN's rest on an extended curve. In HSE06, DD-r²SCAN and HISS B_N(+1) changes its electronic state on the way to the valence band, probably as its remaining electron hops to the carrier's atom.", "HSE06": 0.07, "r²SCAN": 0.02}]}]}